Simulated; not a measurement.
{"formula": "Ba3Ta6Si4O26", "space_group": "P-62m", "property": "Raman spectrum", "method": {"name": "harmonic modes at Γ, from force constants, Born charges and Raman tensors by perturbation theory in r²SCAN, with Placzek's formula for a powder's areas at 532 nm and 300 K, off resonance", "program": "The DFT code, with our own scripts for the modes, their symmetries and their areas", "known_error": "In our tests on 40 insulators, half of 110 measured Raman lines were met within 1.4%, and nine in ten within 7%; the line of largest area was the one that is measured strongest in 8 of 10 crystals (whose spectra we took from memory), and no efficiency was set against a measured one."}, "notes": ["Strongest means of largest area. Widths aren't calculated, and a narrow line may stand taller.", "Only a few kinds of bond are examined in naming a mode's motion, so it may also stretch others.", "Stability away from Γ wasn't calculated.", "The values leave out spin–orbit coupling.", "The remaining notes are on the crystal's structure and ground state.", "In a wide-gap oxide of Ti, V, Nb, Ta, Mo or W, the gap in r²SCAN is typically 0 to 15% below the measured edge of absorption, by our tests."], "caution": "Some of these results are doubtful; see the notes after them.", "values": {"lines_allowed_by_symmetry": 49, "strongest_line_cm-1": 81, "strongest_line_percent_of_area": 9, "strongest_line_efficiency_1e-9_per_cm_per_sr": 33, "total_efficiency_1e-9_per_cm_per_sr": 360, "lines": [{"frequency_cm-1": 34, "symmetry": "E″", "area_percent_of_strongest": null, "kinetic_energy_and_motion": "Ta 99%"}, {"frequency_cm-1": 80, "symmetry": "E′", "area_percent_of_strongest": "<1", "kinetic_energy_and_motion": "Ba 84%"}, {"frequency_cm-1": 81, "symmetry": "E″", "area_percent_of_strongest": 100, "kinetic_energy_and_motion": "Ta 70%"}, {"frequency_cm-1": 83, "symmetry": "A1′", "area_percent_of_strongest": 22, "kinetic_energy_and_motion": "Ba 96%"}, {"frequency_cm-1": 89, "symmetry": "E″", "area_percent_of_strongest": 16, "kinetic_energy_and_motion": "Ba 80%, Ta 17%"}, {"frequency_cm-1": 91, "symmetry": "E′", "area_percent_of_strongest": 4, "kinetic_energy_and_motion": "Ba 77%"}, {"frequency_cm-1": 97, "symmetry": "E′", "area_percent_of_strongest": 34, "kinetic_energy_and_motion": "O 70%, Ta 20%"}, {"frequency_cm-1": 135, "symmetry": "E′", "area_percent_of_strongest": 3, "kinetic_energy_and_motion": "O 70%, Ta 18%"}, {"frequency_cm-1": 151, "symmetry": "E′", "area_percent_of_strongest": 22, "kinetic_energy_and_motion": "O 68%, Ta 28%"}, {"frequency_cm-1": 156, "symmetry": "E″", "area_percent_of_strongest": "<1", "kinetic_energy_and_motion": "Ta 65%, O 26%"}, {"frequency_cm-1": 158, "symmetry": "A1′", "area_percent_of_strongest": 43, "kinetic_energy_and_motion": "O 70%, Ta 28%"}, {"frequency_cm-1": 185, "symmetry": "E′", "area_percent_of_strongest": "<1", "kinetic_energy_and_motion": "O 76%, Ta 20%"}, {"frequency_cm-1": 193, "symmetry": "A1′", "area_percent_of_strongest": 26, "kinetic_energy_and_motion": "Ta 65%, O 35%"}, {"frequency_cm-1": 231, "symmetry": "A1′", "area_percent_of_strongest": 97, "kinetic_energy_and_motion": "O 97%; turns Si₂O₇ groups"}, {"frequency_cm-1": 232, "symmetry": "E′", "area_percent_of_strongest": 3, "kinetic_energy_and_motion": "O 73%, Ta 23%"}, {"frequency_cm-1": 233, "symmetry": "E″", "area_percent_of_strongest": 7, "kinetic_energy_and_motion": "O 87%"}, {"frequency_cm-1": 244, "symmetry": "E″", "area_percent_of_strongest": 6, "kinetic_energy_and_motion": "O 91%"}, {"frequency_cm-1": 251, "symmetry": "E′", "area_percent_of_strongest": 8, "kinetic_energy_and_motion": "O 84%"}, {"frequency_cm-1": 269, "symmetry": "E′", "area_percent_of_strongest": 29, "kinetic_energy_and_motion": "O 72%, Ta 25%"}, {"frequency_cm-1": 272, "symmetry": "A1′", "area_percent_of_strongest": 67, "kinetic_energy_and_motion": "Ta 50%, O 48%"}, {"frequency_cm-1": 282, "symmetry": "E″", "area_percent_of_strongest": 19, "kinetic_energy_and_motion": "O 75%, Ta 21%; turns Si₂O₇ groups"}, {"frequency_cm-1": 294, "symmetry": "E′", "area_percent_of_strongest": 99, "kinetic_energy_and_motion": "O 70%, Ta 26%"}, {"frequency_cm-1": 302, "symmetry": "E″", "area_percent_of_strongest": 27, "kinetic_energy_and_motion": "O 92%; bends Si₂O₇ groups"}, {"frequency_cm-1": 308, "symmetry": "E′", "area_percent_of_strongest": 23, "kinetic_energy_and_motion": "O 76%, Ta 23%"}, {"frequency_cm-1": 313, "symmetry": "E′", "area_percent_of_strongest": 3, "kinetic_energy_and_motion": "O 98%"}, {"frequency_cm-1": 319, "symmetry": "E″", "area_percent_of_strongest": 2, "kinetic_energy_and_motion": "O 90%; bends Si₂O₇ groups"}, {"frequency_cm-1": 362, "symmetry": "E′", "area_percent_of_strongest": 16, "kinetic_energy_and_motion": "O 95%"}, {"frequency_cm-1": 369, "symmetry": "E″", "area_percent_of_strongest": 5, "kinetic_energy_and_motion": "O 82%"}, {"frequency_cm-1": 378, "symmetry": "A1′", "area_percent_of_strongest": 8, "kinetic_energy_and_motion": "O 70%, Ta 29%"}, {"frequency_cm-1": 386, "symmetry": "E′", "area_percent_of_strongest": 5, "kinetic_energy_and_motion": "O 73%, Si 15%"}, {"frequency_cm-1": 406, "symmetry": "A1′", "area_percent_of_strongest": 17, "kinetic_energy_and_motion": "O 85%"}, {"frequency_cm-1": 421, "symmetry": "A1′", "area_percent_of_strongest": 22, "kinetic_energy_and_motion": "O 87%"}, {"frequency_cm-1": 422, "symmetry": "E′", "area_percent_of_strongest": 18, "kinetic_energy_and_motion": "O 96%"}, {"frequency_cm-1": 430, "symmetry": "E′", "area_percent_of_strongest": 8, "kinetic_energy_and_motion": "O 93%; bends Si₂O₇ groups"}, {"frequency_cm-1": 431, "symmetry": "A1′", "area_percent_of_strongest": 51, "kinetic_energy_and_motion": "O 94%"}, {"frequency_cm-1": 497, "symmetry": "E″", "area_percent_of_strongest": 33, "kinetic_energy_and_motion": "O 76%, Si 22%; bends Si₂O₇ groups"}, {"frequency_cm-1": 509, "symmetry": "E″", "area_percent_of_strongest": 17, "kinetic_energy_and_motion": "O 62%, Si 35%; bends Si₂O₇ groups"}, {"frequency_cm-1": 517, "symmetry": "E′", "area_percent_of_strongest": 5, "kinetic_energy_and_motion": "O 55%, Si 43%; bends Si₂O₇ groups"}, {"frequency_cm-1": 524, "symmetry": "E″", "area_percent_of_strongest": 61, "kinetic_energy_and_motion": "O 74%, Si 23%; stretches Ta–O"}, {"frequency_cm-1": 550, "symmetry": "E′", "area_percent_of_strongest": 2, "kinetic_energy_and_motion": "O 66%, Si 28%; bends Si₂O₇ groups"}, {"frequency_cm-1": 623, "symmetry": "E″", "area_percent_of_strongest": 1, "kinetic_energy_and_motion": "O 98%; stretches Ta–O"}, {"frequency_cm-1": 740, "symmetry": "A1′", "area_percent_of_strongest": 7, "kinetic_energy_and_motion": "Si 67%, O 32%; stretches Si–O symmetrically"}, {"frequency_cm-1": 753, "symmetry": "E′", "area_percent_of_strongest": 14, "kinetic_energy_and_motion": "O 88%; stretches Ta–O"}, {"frequency_cm-1": 836, "symmetry": "E″", "area_percent_of_strongest": 8, "kinetic_energy_and_motion": "O 82%, Si 18%; stretches Ta–O"}, {"frequency_cm-1": 912, "symmetry": "E″", "area_percent_of_strongest": 1, "kinetic_energy_and_motion": "O 64%, Si 35%; stretches Si–O antisymmetrically"}, {"frequency_cm-1": 919, "symmetry": "E′", "area_percent_of_strongest": 89, "kinetic_energy_and_motion": "O 64%, Si 36%; stretches Si–O antisymmetrically"}, {"frequency_cm-1": 1021, "symmetry": "A1′", "area_percent_of_strongest": 19, "kinetic_energy_and_motion": "O 80%, Si 20%; stretches Si–O symmetrically"}, {"frequency_cm-1": 1025, "symmetry": "E″", "area_percent_of_strongest": "<1", "kinetic_energy_and_motion": "O 83%, Si 17%; stretches Si–O antisymmetrically"}, {"frequency_cm-1": 1030, "symmetry": "E′", "area_percent_of_strongest": "<1", "kinetic_energy_and_motion": "O 75%, Si 24%; stretches Si–O antisymmetrically"}], "optical_modes_by_where_symmetry_allows_them": {"Raman": "11A1′ + 17E″", "infrared": "11A2″", "Raman and infrared": "21E′", "neither Raman nor infrared": "7A1″ + 9A2′"}, "mean_electronic_permittivity": 3.83}, "structure": {"cell": {"a": 9.034, "c": 7.737}, "sites": [["Ba", "3f", 0.3972, 0, 0], ["Ta", "6i", 0.7618, 0, 0.256], ["Si", "4h", "1/3", "2/3", 0.2933], ["O", "2d", "1/3", "2/3", 0.5], ["O", "3f", 0.773, 0, 0], ["O", "3g", 0.7197, 0, 0.5], ["O", "6i", 0.1786, 0, 0.2676], ["O", "12l", 0.1826, 0.6948, 0.2151]], "relaxed_in": "r²SCAN", "starting_structure": "a measured one from the Crystallography Open Database"}, "ground_state": {"method": "r²SCAN", "program": "dft", "energy_above_hull_meV_per_atom": 0, "magnetic_order": "none"}, "notes_on_the_results": {"notes": ["Its lines under 50 cm⁻¹ aren't counted among the strongest, in the shares or in the efficiencies. They lie close to the laser's own line, and their areas go nearly as the inverse square of an unsure frequency. As calculated, and in percent of the strongest line above 50 cm⁻¹, the area is 1691 at 34 cm⁻¹.", "The line at 294 cm⁻¹ is 99% as strong as the strongest, so a small error could make them change places.", "For the three strongest lines above 50 cm⁻¹, the sites with at least 15% of the kinetic energy are: Ta (70%) in the E″ line at 81 cm⁻¹; O5 (57%) and Ta (26%) in the E′ line at 294 cm⁻¹; O5 (80%) in the A1′ line at 231 cm⁻¹. An element's sites are numbered in the structure's order.", "Polar modes are given at their transverse frequencies, with only the Raman area that is scattered within about 15 cm⁻¹ of those. Their longitudinal and oblique waves scatter at other frequencies, up to 1233 cm⁻¹, and are left out of the lines, the total and the shares."]}, "run_times": {"this_property": ["r²SCAN DFPT Γ-point phonons, permittivity and Born charges with their ground state (39 atoms, 3×3×3 k-mesh, further k-points of its own for the field's response): 3.0 min on 16 vCPUs (AMD EPYC).", "r²SCAN DFPT Raman tensors and χ⁽²⁾ with their ground state (39 atoms, 2×2×2 k-mesh, 3×3×3 k-mesh for the density and further k-points of its own for the field's response): 5.0 min on 16 vCPUs (AMD EPYC).", "Together these used 2.1 vCPU-hours."]}}